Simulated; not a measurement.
{"formula": "CaCoC2", "space_group": "Amm2", "property": "Bader charges", "method": {"name": "r²SCAN, with Bader's analysis of the density", "program": "our DFT code", "known_error": "In our tests on over 100 crystals, our DFT code's and VASP's mean charges of an element differed by 0.01 e in the median, and by about 0.3 e at most, in perchlorates, where our DFT code's match a calculation with all the electrons."}, "notes": ["A Bader charge is not an oxidation state: in a salt it's usually smaller, and in an alloy it also counts how the atoms share the space.", "Our own script averages the atoms' charges, and gives any maximum of the density on a bond between two like atoms of a non-metal or metalloid to those atoms.", "Electrons between the atoms, as in an electride, count as an atom's unless the density has a maximum there.", "The remaining notes are on the crystal's structure and ground state.", "r²SCAN puts the magnetic metals Cr, Fe and Co too low in energy beside many of their compounds, so one that has been made can seem unstable, most of all where that element is among its competing phases.", "r²SCAN can give a metal moments that are too large, or that the real one lacks, and can choose the wrong order."], "caution": "The crystal's structure or ground state is in some doubt; see the notes after the results.", "structure": {"cell": {"a": 3.802, "b": 4.512, "c": 5.86}, "sites": [["Ca", "2a", 0, 0, 0], ["Co", "2b", 0.5, 0, 0.3843], ["C", "4e", 0.5, 0.1496, 0.7015]], "relaxed_in": "r²SCAN", "starting_structure": "a calculated one from the Open Quantum Materials Database"}, "values": {"mean_charges_e": {"Ca": 1.45, "Co": 0.32, "C": -0.89}, "mean_basin_volumes_Å3": {"Ca": 12.2, "Co": 13.8, "C": 12.2}}, "ground_state": {"method": "r²SCAN", "program": "our DFT code", "energy_above_hull_meV_per_atom": 57, "magnetic_order": "antiferromagnetic"}, "notes_on_the_results": {"notes": ["The remaining notes are on the crystal's structure and ground state.", "In its magnetic order, a distortion shifts atoms by up to 0.02 Å, which is averaged out in the structure that is given."]}, "run_times": {"this_property": ["Our DFT code, r²SCAN single point with Bader charges (16 atoms, 1,152 k-points, spin-polarised): 1.7 min on 16 vCPUs (Intel Xeon)."]}}